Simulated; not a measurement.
{"formula": "RbVO2(SeO4)·3H2O", "space_group": "P2_1", "property": "spin–orbit splittings at the band edges", "method": {"name": "r²SCAN with spin–orbit coupling", "program": "dft", "known_error": "In our tests on 11 semiconductors with no atom heavier than tellurium, r²SCAN's split-off energies were typically 5% under the measured ones (in Carrier and Wei, arXiv:cond-mat/0403409), while its gaps are usually too narrow, and its spin splittings have had only one test against measurement (Sakano et al., arXiv:1205.3005)."}, "notes": ["The bands, and so the gap, were made self-consistent with spin–orbit coupling, with no atom moved.", "Coordinates of k are in the reciprocal axes of the conventional cell.", "The remaining notes are on the crystal's structure and ground state.", "In a chromate or an alkali metal's vanadate, the gap in r²SCAN can be too wide, as four were by 15 to 23% in our tests."], "values": {"r²SCAN_gap_without_the_coupling_eV": 3.25, "r²SCAN_gap_with_the_coupling_eV": 3.25, "valence_top_at": "zone-boundary point k = (0, 0, 0.5)", "conduction_bottom_at": "zone-boundary point k = (0.5, 0, 0)", "valence_spin_splitting_meV": 0, "valence_spin_splitting_coefficient_α_eV_Å": "under 0.05", "conduction_spin_splitting_meV": 0, "conduction_spin_splitting_coefficient_α_eV_Å": "under 0.05"}, "structure": {"cell": {"a": 6.376, "b": 9.924, "c": 6.855, "beta": 108.15}, "sites": [["Rb", "2a", 0.1795, 0.0012, 0.1766], ["V", "2a", 0.1239, 0.3469, 0.3886], ["H", "2a", 0.0258, 0.114, 0.6453], ["H", "2a", 0.1872, 0.6162, 0.2774], ["H", "2a", 0.2771, 0.5522, 0.6913], ["H", "2a", 0.3201, 0.4205, 0.8134], ["H", "2a", 0.3925, 0.6782, 0.0878], ["H", "2a", 0.4739, 0.203, 0.6876], ["Se", "2a", 0.4188, 0.8511, 0.7336], ["O", "2a", 0.047, 0.297, 0.1531], ["O", "2a", 0.066, 0.5594, 0.294], ["O", "2a", 0.1655, 0.8778, 0.5705], ["O", "2a", 0.1863, 0.2073, 0.5236], ["O", "2a", 0.2191, 0.4607, 0.6898], ["O", "2a", 0.3773, 0.7112, 0.2157], ["O", "2a", 0.4313, 0.401, 0.415], ["O", "2a", 0.4525, 0.6916, 0.7909], ["O", "2a", 0.4686, 0.9469, 0.9338]], "relaxed_in": "r²SCAN", "starting_structure": "a calculated one from the Materials Project"}, "ground_state": {"method": "r²SCAN", "program": "dft", "energy_above_hull_meV_per_atom": 1, "magnetic_order": "none"}, "notes_on_the_results": {"notes": ["Without the coupling, neither edge is a threefold level that lies clear of the other bands, so no split-off energy is given.", "Spins at the valence edge: the band's two branches lie within 1 meV of each other. Near the zone-boundary point k = (0, 0, 0.5) they have no splitting that is linear in k, or one with a coefficient under 0.05 eV Å. The fit gives about 0.008, which is too small to be resolved here.", "Spins at the conduction edge: the band's two branches lie within 1 meV of each other. Near the zone-boundary point k = (0.5, 0, 0) they have no splitting that is linear in k, or one with a coefficient under 0.05 eV Å. The fit gives about 0.027, which is too small to be resolved here."]}, "run_times": {"this_property": ["r²SCAN+SOC single point with band energies (36 atoms, 24 k-points, with a search for the band edges over many further k-points): 1.8 min on 16 vCPUs (AMD EPYC)."]}}